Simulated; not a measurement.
{"formula": "CrPd2Ag", "space_group": "P4/mmm", "property": "magnetic ground state among collinear orders", "method": {"name": "r²SCAN", "program": "dft", "known_error": "On metals of V to Ni other than oxides and halides in our tests, it told rightly whether a magnet has a net moment or is an antiferromagnet in 82 of 96, made strong magnets' net moments 14% too large on average, and gave moments to 13 of 22 that have no magnetic order. Its competing phases and elements may have used any of our builds. Put on one zero, their energies agreed within 0.13 meV per atom in nine of ten, but about one magnetic run in fifty ended in another state."}, "notes": ["The moments are spins alone, and a site's is that within a sphere whose radius is about 0.4 of its atom's shortest bond.", "r²SCAN puts the magnetic metals Cr, Fe and Co too low in energy beside many of their compounds, so one that has been made can seem unstable, most of all where that element is among its competing phases.", "Plain r²SCAN's moments in the antiferromagnetic metals that we tested were about right where the measured ones are large, but 1 to 2 μB too high where those are about 2 μB or less. Plain r²SCAN also gives moments, small or large, to many metals that have no magnetic order."], "caution": "Some of these results are doubtful; see the notes after them.", "values": {"magnetic_order": "antiferromagnetic", "kind_of_order_is_decided_in_this_method": true, "net_moment_μB_per_formula_unit": 0.0, "site_moments_μB": {"Cr": [3.65, -3.65]}, "list_of_orders": [{"order": "the ground state's order (spins opposed in all of the Cr–Cr pairs at 3.78 Å and all at 4.04 Å)", "energy_meV_per_magnetic_atom": -77}, {"order": "parallel spins", "energy_meV_per_magnetic_atom": 0}, {"order": "spins opposed in all of the Cr–Cr pairs at 3.78 Å and half at 4.04 Å", "energy_meV_per_magnetic_atom": 25}, {"order": "spins opposed in none of the Cr–Cr pairs at 3.78 Å and half at 4.04 Å", "energy_meV_per_magnetic_atom": 47}]}, "structure": {"cell": {"a": 4.039, "c": 3.78}, "sites": [["Cr", "1a", 0, 0, 0], ["Pd", "2e", 0, 0.5, 0.5], ["Ag", "1c", 0.5, 0.5, 0]], "relaxed_in": "r²SCAN", "starting_structure": "a calculated one from the Alexandria database"}, "ground_state": {"method": "r²SCAN", "program": "dft", "energy_above_hull_meV_per_atom": 41}, "notes_on_the_results": {"notes": ["By their coarse meshes of k-points, the list's energies can be several meV off.", "Spins are opposed in all of the Cr–Cr pairs at 3.78 Å and in all at 4.04 Å. The spins form alternating (111) layers, 2.3 Å apart.", "This is the lowest state found from six collinear starts. The list's distances and energies, per Cr, are from rougher runs with fewer k-points, on the structure relaxed from parallel spins. With the full k-points, and relaxed only where that promised a gain, this state lies 77 meV per Cr below parallel spins. Relaxing this order promised next to no gain, so its structure is the one to which the parallel start relaxed. The list leaves out further states, from +110 up."]}}